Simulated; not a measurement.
{"formula": "MnAu3", "space_group": "P4/mmm", "property": "Mössbauer parameters", "of": {"nucleus": "197Au"}, "method": {"name": "r²SCAN", "program": "dft", "known_error": "Those of linear gold(I) were 11 to 38% too small, and those of square-planar gold(III) up to 1.9 mm/s off, most of all where the measured one is near zero. These runs use the DFT code's usual PAW data, as the ground state did."}, "notes": ["The hyperfine field rests on the calculated magnetic order, leaves out its orbital and dipolar parts, which can be as large, and isn't given as a value. It has hardly been tested at this nucleus, and may be several times off.", "Spin–orbit coupling is left out, which can move the gradients at and beside Au. In our tests it moved some heavy elements' by next to nothing, and Bi's in Bi₂Se₃ by over half.", "The gradients are those of the magnetic state, whose order, uneven filling of the orbitals or slight distortion can give a site a gradient or an asymmetry that the structure's symmetry forbids.", "The remaining notes are on the crystal's structure and ground state.", "r²SCAN can give a metal moments that are too large, or that the real one lacks, and can choose the wrong order."], "caution": "Some of these results are doubtful; see the notes after them.", "values": {"sites": {"Au1": {"isomer_shift_mm_per_s": null, "quadrupole_splitting_mm_per_s": 0.07, "Vzz_1e21_V_per_m2": 0.67, "asymmetry": 0.21, "Vzz_axis": "along c (towards a neighbouring Mn)", "contact_hyperfine_field_T": null}, "Au2": {"isomer_shift_mm_per_s": null, "quadrupole_splitting_mm_per_s": -1.19, "Vzz_1e21_V_per_m2": -11.2, "asymmetry": 0.01, "Vzz_axis": "along c (towards a neighbouring Au)", "contact_hyperfine_field_T": null}}}, "structure": {"cell": {"a": 3.422, "c": 5.847}, "sites": [["Mn", "1a", 0, 0, 0], ["Au", "1b", 0, 0, 0.5], ["Au", "2h", 0.5, 0.5, 0.2404]], "relaxed_in": "r²SCAN", "starting_structure": "a calculated one from the Alexandria database"}, "ground_state": {"method": "r²SCAN", "program": "dft", "energy_above_hull_meV_per_atom": 25, "magnetic_order": "antiferromagnetic"}, "notes_on_the_results": {"notes": ["The parameters are for atoms at rest. Velocities are for the γ ray of 77.3 keV. The splitting has the sign of eQVzz, for the ground level's tabulated quadrupole moment Q of +547 mb (Stone, IAEA, INDC(NDS)-0833, 2021). A site's number counts its element's sites in the structure's order.", "At Au1 the isomer shift comes out as +0.71 mm/s.", "At Au1, a coarser mesh of k-points changes the quadrupole splitting by 0.01 mm/s.", "At Au1 the calculation gives a contact hyperfine field of zero.", "At Au2 the isomer shift comes out as +1.76 mm/s.", "At Au2 the calculation gives a contact hyperfine field of size 152.2 T.", "By Löwdin's projections in the DFT code, Au1's d orbitals hold 9.77 electrons, and dxy + dx²−y² − (dxz + dyz)/2 − dz² is +0.03, with z along the axis of Vzz; Au2's d orbitals hold 9.74 electrons, and dxy + dx²−y² − (dxz + dyz)/2 − dz² is +0.01, with z along the axis of Vzz. These counts move charge from anions to cations, so they compare only between sites with like neighbours, and to about 0.03 electron. A positive imbalance makes Vzz more positive, but uneven p orbitals, which aren't counted, often outweigh it.", "The isomer shift is against a source in Pt, from the density at the nucleus by a straight line that is fitted to the measured shifts of 12 sites. It misses those by nearly a fifth of their range, so the shift isn't given as a value.", "The remaining notes are on the crystal's structure and ground state.", "The crystal's relaxation began in space group Pmmm with 4 atoms in the primitive cell, and ended within 0.03 Å of the higher symmetry of space group P4/mmm.", "Another structure of this formula, one from OQMD in space group Pmmn, lies 15 meV per atom below the crystal."]}, "run_times": {"this_property": ["r²SCAN single point with electric field gradients (8 atoms, 2,880 k-points, spin-polarised): 94 s on 16 vCPUs (Intel Xeon).", "r²SCAN single point with electric field gradients on a coarser k-mesh as a check (8 atoms, 1,352 k-points, spin-polarised): 49 s on 16 vCPUs (Intel Xeon).", "r²SCAN single point (8 atoms, 1,456 k-points, spin-polarised): 52 s on 16 vCPUs (AMD EPYC).", "Together these used 52 vCPU-minutes."]}}